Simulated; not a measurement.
{"formula": "K2MoF5", "space_group": "C2/c", "property": "band gap", "method": {"name": "HSE06, without phonons or spin–orbit coupling", "program": "dft", "known_error": "In our one test on a magnet of a 4d or 5d metal HSE06's gap was about 2 eV wider than the measured one, and in 44 magnetic insulators of 3d metals it missed by 0.7 eV on average."}, "notes": ["Excitations within a partly filled d shell can absorb light far below this gap.", "An atomic sphere holds only a third to three quarters of a 4d or 5d ion's spin.", "Coordinates of k are in the reciprocal axes of the conventional cell.", "The remaining notes are on the crystal's structure and ground state.", "The gap in r²SCAN+U may be too narrow, but a U on Mo or W can also open a gap in a crystal that is really a metal.", "r²SCAN+U can choose the wrong magnetic order, or give one to a crystal that really has none."], "caution": "The crystal's structure or ground state is in some doubt; see the notes after the results.", "values": {"band_gap_eV": 4.01, "gap_type": "indirect", "valence_top_at": "zone-boundary point k = (0.5, 0.5, −0.5)", "conduction_bottom_at": "zone-boundary point k = (1, 0, 0)", "least_direct_gap_eV": 4.04, "least_direct_gap_at": "zone-boundary point k = (0.5, 0.5, 0)", "sizes_of_the_largest_moments_within_atomic_spheres_μB": {"Mo": 1.73}}, "structure": {"cell": {"a": 12.22, "b": 6.037, "c": 8.068, "beta": 109.14}, "sites": [["K", "8f", 0.1724, 0.4723, 0.3365], ["Mo", "4a", 0, 0, 0], ["F", "4e", 0, 0.1, 0.25], ["F", "8f", 0.1269, 0.2369, 0.5891], ["F", "8f", 0.1317, 0.2253, 0.0403]], "relaxed_in": "r²SCAN+U (U = 2.7 eV on Mo)", "starting_structure": "a calculated one from the Alexandria database"}, "ground_state": {"method": "r²SCAN+U", "program": "dft", "energy_above_hull_meV_per_atom": 0, "band_gap_eV": 4.1, "magnetic_order": "antiferromagnetic"}, "notes_on_the_results": {"notes": ["The remaining notes are on the crystal's structure and ground state.", "In rougher runs, whose k-points may differ, another magnetic order lies only 2.5 meV per Mo above the one that is given, and has a gap in r²SCAN+U that is about 0.3 eV narrower."]}, "run_times": {"this_property": ["HSE06 single point with band energies (16 atoms, 3×3×3 k-mesh, bands at 5 k-points, spin-polarised): 23 s on 16 vCPUs (AMD EPYC).", "PBEsol+U single point (16 atoms, 15 k-points, spin-polarised): 10 s on 4 vCPUs (Intel Xeon 6975P-C).", "HSE06 single point (16 atoms, 3×3×3 k-mesh, spin-polarised): 14 s on 16 vCPUs (AMD EPYC).", "Together these used 11 vCPU-minutes."]}}